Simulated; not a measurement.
{"material": "amorphous Si₈₃Mg₁₇ oxynitride with 67% N", "nominal_atomic_percent": {"Mg": 7.17, "N": 38.74, "O": 19.08, "Si": 35.01}, "how_its_cells_were_made": "The learned potential PET-MAD-S 1.6 cooled 6 melts of about 98 atoms (starting temperature 3600 to 4300 K) at 79 to 96 K/ps, with its pressure corrected to DFT's, to 45% of their starting temperature, and then to 300 K in a few ps. VASP, in r²SCAN+rVV10 without spin, then relaxed each glass's atoms and volume at 0 K. Springs kept the hot anions from pairing. So fast a quench leaves more disorder than a real glass has, and the composition may really crystallise or unmix.", "cell": "Number 6 of 6. One cell's values scatter about the glass's.", "atoms_in_the_cell": {"Mg": 7, "N": 38, "O": 18, "Si": 34}, "structure": {"method": "A learned potential's quench, last relaxed in r²SCAN+rVV10 by our DFT code.", "cubic_cell_side_angstrom": 10.403, "positions_angstrom": {"Mg": [[3.87, 8.09, 6.66], [8.19, 2.27, 9.6], [7.54, 2.97, 2.64], [4.82, 2.82, 0.38], [8.35, 1.7, 6.23], [1.63, 6.05, 7.67], [0.8, 8.41, 4.24]], "N": [[10.24, 6.16, 0.91], [10.19, 6.63, 8.46], [7.74, 0.88, 2.55], [0.97, 8.51, 10.22], [4.6, 4.95, 7.38], [0.84, 3.83, 4.89], [1.67, 5.99, 3.22], [8.68, 4.61, 9.79], [9.71, 4.52, 2.62], [4.22, 0.95, 1.03], [1.97, 4.05, 7.33], [5.59, 6.74, 5.83], [5.36, 1.77, 3.51], [6.29, 3.35, 9.43], [4.48, 2.19, 7.66], [10.38, 1.97, 6.87], [9.45, 4.52, 6.88], [2.96, 0.62, 3.68], [1.01, 9.53, 2.55], [4.91, 8.58, 0.63], [5.93, 6.02, 0.2], [8.57, 3.03, 4.58], [5.36, 9.69, 3.12], [6.84, 7.29, 2.87], [5.63, 4.03, 2.09], [7.95, 8.31, 4.77], [10.04, 0.56, 0.6], [0.4, 1.94, 2.91], [4.36, 6.81, 2.64], [1.15, 10.34, 5.15], [0.84, 3.51, 0.48], [3.84, 10.1, 6.44], [3.01, 10.23, 9.16], [3.14, 5.67, 5.09], [2.86, 8.29, 4.69], [7.27, 5.82, 8.19], [8.89, 8.92, 1.6], [7.31, 1.24, 7.96]], "O": [[5.36, 4.15, 4.78], [9.76, 7.23, 3.41], [5.08, 7.43, 8.42], [8.95, 2.81, 1.04], [7.74, 5.58, 4.98], [9.19, 10.23, 6.15], [6.98, 0.39, 5.18], [7.12, 8.55, 9.58], [6.99, 3.41, 6.65], [3.3, 3.53, 9.54], [0.7, 9.91, 7.84], [3.4, 4.86, 1.14], [2.34, 7.87, 7.88], [1.89, 5.83, 9.73], [7.53, 0.42, 10.26], [7.09, 9.16, 7.29], [5.31, 10.34, 8.96], [3.2, 3.54, 3.47]], "Si": [[4.63, 5.25, 5.69], [8.38, 0.12, 1.22], [9.73, 4.45, 0.8], [8.39, 8.09, 3.0], [2.16, 4.59, 4.19], [0.54, 3.51, 6.6], [4.84, 3.36, 3.46], [4.3, 0.64, 2.69], [5.8, 6.23, 7.53], [0.52, 6.86, 9.95], [0.29, 0.39, 6.56], [6.52, 0.51, 3.61], [3.07, 6.89, 3.8], [5.83, 7.64, 9.91], [1.75, 9.12, 8.77], [0.2, 9.4, 1.12], [2.91, 9.98, 5.05], [1.26, 0.53, 3.45], [7.77, 9.53, 5.9], [10.06, 3.28, 3.8], [6.95, 4.9, 9.66], [4.27, 10.07, 10.36], [0.08, 2.08, 1.22], [6.22, 2.55, 7.88], [8.16, 4.21, 5.75], [7.01, 10.08, 8.75], [5.39, 8.18, 2.32], [4.03, 0.5, 7.86], [4.88, 5.48, 1.55], [9.01, 5.49, 8.26], [6.91, 6.94, 4.66], [0.11, 6.02, 2.57], [3.5, 3.64, 7.89], [2.26, 4.42, 0.07]]}}, "density": {"method": "The volume that VASP's r²SCAN+rVV10 gave after the learned potential's quench.", "known_error": "It was 4% from the measured density (root mean square) in 45 oxide glasses and dense films.", "g_per_cm3": 2.87}, "thermal_conductivity": {"method": "Calculated by the harmonic theory of Allen and Feldman, in r²SCAN+rVV10 without spin, by our plane-wave PAW DFT code. That relaxed the cell's atoms again at its volume, to 0.003 eV/Å, and found its force constants by perturbation theory, at 500 eV and Γ. They were interpolated to 4×4×4 wavevectors, with the long-ranged forces of the Born charges. A mode's diffusivity sums its couplings to the others by the heat flux, and we gave that sum's delta function a Gaussian's standard deviation of 1.7 meV, which is four spacings of the lower half of the modes. The modes have Bose–Einstein statistics, and the structure is frozen at every temperature. Anharmonicity, the long free paths of sound waves, any electrons' heat and a film's interfaces are left out.", "known_error": "It usually reads low, and it failed its check on films. For about 55 bulk oxide glasses at room temperature, it gave a median 0.8 of the measured value, and 0.65 to 1.1 for eight in ten. About a quarter of those were measured as diffusivities, which we multiplied by our own heat capacities. For 19 oxide and nitride films the median was 0.8 too, but that range was 0.5 to 1.6, and it predicted the changes between one laboratory's films no better than assuming none. In–Zn and In–Ga–Zn oxides read 0.45 to 0.75, and no oxide of Hf or Zr could be checked. Other temperatures are nearly unchecked, and the cold values can be much lower still, as Si₃N₄'s was at 100 K.", "cautions": ["Some of these results are doubtful; see the notes after them."], "at_300_k_w_per_m_k": 1.29, "along_x_y_and_z_at_300_k_w_per_m_k": [1.22, 1.34, 1.32], "by_temperature_w_per_m_k": {"100 K": 0.489, "150 K": 0.778, "200 K": 1.0, "250 K": 1.17, "300 K": 1.29, "400 K": 1.46, "500 K": 1.56, "600 K": 1.63}, "notes_on_the_results": {"cautions": ["In this cell, halving or doubling the Gaussian changes the value at 100 K by 14%."]}}, "dielectric_response": {"method": "Perturbation theory in r²SCAN+rVV10 by our DFT code, on a shifted 2×2×2 mesh, with the ions' part from the harmonic modes at Γ. One soft mode can dominate that part in a cell.", "known_error": "These weren't themselves checked against measurements. In 356 oxide cells both constants were a median 2% above those of a method in VASP, whose static constant erred by about 25% against measured oxides. That one was 1.6 to 1.8 times too high for five of nine films with much La or Zr, and only 0.4 to 0.6 of the four highest measured constants, those of Nb₂O₅, SrTa₂O₆, LaLuO₃ and a bismuth borate.", "electronic_dielectric_constant": 3.47, "static_dielectric_constant": 7.41, "mean_born_charges_e": {"Mg": 2.04, "N": -2.33, "O": -2.0, "Si": 3.24}}, "run_times": ["r²SCAN+rVV10 relaxation, perturbation theory with a field and Allen–Feldman sums in our DFT code (97 atoms): 354 s on 16 vCPUs (AMD EPYC)."]}